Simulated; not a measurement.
{"formula": "LaOBr", "space_group": "P4/nmm", "property": "Seebeck coefficient against doping and temperature", "of": {"carriers": "holes"}, "method": {"name": "Boltzmann equation at a constant relaxation time, on r²SCAN's bands with spin–orbit coupling", "program": "The DFT code and BoltzTraP2 26.3.1", "known_error": "In our only tests with gaps over 1 eV in r²SCAN, on three oxides and TiCoSb, whose gaps reach 2.2 eV, it fell short of all 14 measured coefficients, typically by a third."}, "notes": ["BoltzTraP2 interpolated the bands from 88 k-points that symmetry leaves distinct, and misses further points near the edges by about 1 meV.", "Each mass is that of one parabolic band with as many holes and the same conductivity or Seebeck coefficient.", "The values without an axis are for grains of all orientations side by side.", "While one sign of carrier conducts, the coefficient depends on how the relaxation time changes with energy, and not on its length. The second set of values has scattering in proportion to the density of states, which in doped crystals missed measurements by more, nearly always falling short, and sometimes had the wrong sign.", "Doping only moves the Fermi level in the static crystal's bands, which is crude at 10²¹ per cm³. Phonon drag and polarons are left out, and whether the crystal can be so doped or so heated isn't calculated.", "The remaining notes are on the crystal's structure and ground state.", "The gap in r²SCAN is typically 20 to 30% too narrow, by our tests."], "caution": "Some of these results are doubtful; see the notes after them.", "structure": {"origin_choice": 2, "cell": {"a": 4.142, "c": 7.647}, "sites": [["La", "2c", 0.25, 0.25, 0.1572], ["O", "2a", 0.75, 0.25, 0], ["Br", "2c", 0.25, 0.25, 0.6427]], "relaxed_in": "r²SCAN", "starting_structure": "a measured one from the Crystallography Open Database"}, "values": {"net_doping_per_cm3": [1e+18, 1e+19, 1e+20, 1e+21], "seebeck_coefficient_microvolt_per_K": {"300 K": [573, 380, 216, 96], "600 K": [718, 520, 328, 156], "900 K": [779, 581, 384, 197]}, "seebeck_coefficient_with_scattering_by_density_of_states_microvolt_per_K": {"300 K": [442, 249, 98, 47], "600 K": [595, 398, 215, 93], "900 K": [681, 483, 290, 129]}, "seebeck_coefficient_by_axis_microvolt_per_K": {"a": {"300 K": [564, 371, 211, 99], "600 K": [718, 521, 329, 159], "900 K": [780, 581, 385, 197]}, "c": {"300 K": [593, 399, 226, 90], "600 K": [718, 520, 326, 150], "900 K": [778, 580, 383, 196]}}, "conductivity_over_relaxation_time_1e18_per_ohm_m_s": {"300 K": [0.017, 0.17, 1.6, 14], "600 K": [0.015, 0.15, 1.4, 13], "900 K": [0.013, 0.13, 1.3, 12]}, "conductivity_over_relaxation_time_by_axis_1e18_per_ohm_m_s": {"a": {"300 K": [0.018, 0.18, 1.6, 14], "600 K": [0.015, 0.15, 1.4, 14], "900 K": [0.013, 0.13, 1.3, 12]}, "c": {"300 K": [0.016, 0.16, 1.6, 15], "600 K": [0.014, 0.14, 1.4, 13], "900 K": [0.013, 0.13, 1.2, 12]}}, "fermi_level_below_the_valence_band_top_eV": {"300 K": [-0.1, -0.03, 0.04, 0.15], "600 K": [-0.27, -0.15, -0.03, 0.12], "900 K": [-0.48, -0.3, -0.12, 0.08]}, "conductivity_mass_in_electron_masses": {"300 K": [1.6, 1.6, 1.8, 2.0], "600 K": [1.9, 1.9, 2.0, 2.1], "900 K": [2.2, 2.2, 2.2, 2.3]}, "seebeck_mass_in_electron_masses": {"300 K": [1.9, 1.9, 2.4, 3.4], "600 K": [2.9, 2.9, 3.0, 3.2], "900 K": [3.0, 3.0, 3.1, 3.1]}, "highest_power_factor_over_relaxation_time_1e10_W_per_m_K2_s": {"300 K": 13, "600 K": 32, "900 K": 47}, "doping_at_that_power_factor_per_cm3": {"300 K": 9e+20, "600 K": 1e+21, "900 K": 1e+21}, "seebeck_coefficient_at_that_power_factor_microvolt_per_K": {"300 K": 102, "600 K": 156, "900 K": 197}, "gap_of_these_bands_eV": 4.15}, "ground_state": {"method": "r²SCAN", "program": "dft", "energy_above_hull_meV_per_atom": 0, "magnetic_order": "none"}, "notes_on_the_results": {"notes": ["The bands have a gap of 4.15 eV, against a gap of 4.29 eV without spin–orbit coupling. r²SCAN puts empty f bands too low and filled ones too high, so these results would be unreliable if the narrow f bands of La lay near a band edge, which this calculation doesn't tell.", "Within 0.3 eV of their top, the valence bands have maxima at Γ (one valley), at Γ (one valley, 0.07 eV lower) and at a point near k = (0.27, 0, 0.5) (4 valleys, 0.29 eV lower). Here k is in the reciprocal axes of the conventional cell. Valleys with a barrier of under 15 meV between them count as one.", "The highest power factor is sought among the dopings of 10¹⁷ to 10²¹ per cm³ that give the coefficient the carriers' own sign, and leave the Fermi level within 0.5 eV of the gap. At 600 and 900 K it is still rising at one of those limits."]}, "run_times": {"this_property": ["r²SCAN+SOC single point with band energies, 3 runs (6 atoms, 64 k-points): from 6 s (bands at 7 k-points) to 22 s (bands at 69 k-points) on 4 vCPUs (Intel Xeon), summing to 50 s.", "BoltzTraP2, band interpolation and Boltzmann transport (6 atoms, 14 bands, 88 irreducible k-points): 9 s on 4 vCPUs (AMD EPYC).", "BoltzTraP2, band interpolation and search for valleys (6 atoms, 14 bands, 88 irreducible k-points): 2 s on 4 vCPUs (AMD EPYC).", "Together these used 4.1 vCPU-minutes."]}}